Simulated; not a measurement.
{"material": "amorphous Sb₂₇As₂₀Te₅₃", "nominal_atomic_percent": {"As": 20.0, "Sb": 27.0, "Te": 53.0}, "how_its_cells_were_made": "A learned potential (a NEP) cooled 6 melts of about 100 atoms (starting temperature 1200 K) at 0.7 to 2.1 K/ps, under 0.3 GPa, and another, PET-MAD, annealed them. VASP, in r²SCAN+rVV10 without spin, then relaxed each glass's atoms and volume at 0 K. The melts were cooled under a load, which was chosen to bring six trial glasses near their measured densities. So fast a quench leaves more disorder than a real glass has, and the composition may really crystallise or unmix.", "cells": 6, "density": {"method": "The volume that VASP's r²SCAN+rVV10 gave after the learned potential's quench.", "known_error": "It was about 4% under the measured density in 32 chalcogenide glasses and films.", "g_per_cm3": 5.7}, "thermal_conductivity": {"method": "Calculated by the harmonic theory of Allen and Feldman, in r²SCAN+rVV10 without spin, by our plane-wave PAW DFT code. That relaxed each cell's atoms again at its volume, to 0.003 eV/Å, and found its force constants by perturbation theory, at 300 eV and Γ. They were interpolated to 4×4×4 wavevectors, with the long-ranged forces of the Born charges. Those forces are left out in cells 1, 2, 3 and 4, where the filled and empty levels at that k-point, which may be a defect's, lie within 0.5 eV, and the levels there are smeared by 0.05 eV. A mode's diffusivity sums its couplings to the others by the heat flux, and we gave that sum's delta function a Gaussian's standard deviation of 0.28 to 0.29 meV, which is four spacings of the lower half of the modes. The modes have Bose–Einstein statistics, and the structure is frozen at every temperature. Anharmonicity, the long free paths of sound waves, any electrons' heat and a film's interfaces are left out.", "known_error": "It usually reads low, and it failed its check on changes. For about 35 chalcogenide glasses and films at room temperature, it gave a median of about 0.75 of the measured value, and 0.6 to 1.15 for eight in ten. Most bulk selenides read about 0.7, as did Ge₂Sb₂Te₅, the best-measured film, while one laboratory's films and two Te-rich glasses mostly read high. It followed the changes among bulk Ge–Ga–Se glasses, but among like tellurides it did worse than assuming none. Other temperatures are unchecked, and many such glasses soften or crystallise below 600 K.", "numerical_tests": "In tests on about ten chalcogenide cells, another k-point moved the value at 300 K by up to 4%, and the recommended 500 eV by about 1% at most. Leaving out the Born charges' forces lowered it by 2 to 6%. VASP's force constants, with our own sum, gave 7% more in one cell. Twice the atoms moved GeSe₂'s by −1 ± 3%.", "cautions": ["Some of these results are doubtful; see the notes after them."], "at_300_k_w_per_m_k": 0.145, "its_standard_error_over_the_cells": 0.003, "by_cell_at_300_k_w_per_m_k": {"1": 0.148, "2": 0.149, "3": 0.14, "4": 0.147, "5": 0.134, "6": 0.155}, "thermal_diffusivity_at_300_k_mm2_per_s": 0.121, "by_temperature_w_per_m_k": {"100 K": 0.137, "150 K": 0.142, "200 K": 0.144, "250 K": 0.145, "300 K": 0.145, "400 K": 0.146, "500 K": 0.146, "600 K": 0.146}, "notes_on_the_results": {"cautions": ["In cell 2, some interpolated modes away from Γ are imaginary, and are left out."]}}, "minimum_thermal_conductivity": {"method": "Cahill and Pohl's formula, for comparison, with the speeds of sound from Voigt's averages of VASP's r²SCAN+rVV10 elastic constants. For those a learned potential proposed how the ions follow a strain.", "known_error": "It reads high. For about 35 chalcogenides, the value at 300 K was a median 1.3 times the measured one, and 1.1 to 2.1 for eight in ten. Such cells' Young's moduli average about 14% under the measured ones, so the speeds are probably a little low.", "longitudinal_and_transverse_speeds_km_per_s": [2.23, 1.19], "at_300_k_w_per_m_k": 0.24, "at_high_temperature_w_per_m_k": 0.25}, "thermodynamics": {"method": "Our harmonic sums over the same r²SCAN+rVV10 modes of our DFT code, at constant volume.", "known_error": "They weren't checked against measurements. They leave out anharmonicity, expansion, the glass transition and the configurational entropy.", "heat_capacity_j_per_g_k": {"100 K": 0.176, "150 K": 0.196, "200 K": 0.204, "250 K": 0.208, "300 K": 0.21, "400 K": 0.213, "500 K": 0.214, "600 K": 0.215}, "vibrational_entropy_at_300_k_j_per_k_and_mole_of_atoms": 48.5, "zero_point_energy_mev_per_atom": 18.8}, "vibrations": {"method": "Our sums over the same harmonic r²SCAN+rVV10 modes and Allen–Feldman diffusivities of our DFT code, with the cells pooled. A participation ratio is 1 where all atoms share a mode's energy equally.", "known_error": "They weren't checked against measurements. In four cells of various glasses, VASP's wavenumbers agreed within about 5 cm⁻¹ (root mean square). So small a cell describes the lowest band poorly, and overstates a localised mode's participation ratio.", "columns": ["per cent of the modes", "their mean diffusivity in mm²/s", "per cent of the conductivity at 300 K", "their mean participation ratio at Γ", "per cent of the infrared intensity at Γ, by the Born charges of cells 5 and 6"], "by_wavenumber_per_cm": {"0 to 20": [3.3, 0.464, 13.0, 0.39, 0.9], "20 to 40": [12.3, 0.262, 27.2, 0.48, 4.7], "40 to 60": [16.0, 0.186, 25.2, 0.47, 9.6], "60 to 80": [14.9, 0.136, 17.0, 0.44, 12.6], "80 to 100": [10.2, 0.087, 7.3, 0.33, 14.0], "100 to 120": [6.2, 0.049, 2.5, 0.17, 15.7], "120 to 140": [6.9, 0.051, 2.9, 0.19, 16.9], "140 to 160": [9.6, 0.036, 2.8, 0.18, 12.6], "160 to 180": [8.0, 0.023, 1.5, 0.13, 7.0], "180 to 200": [6.6, 0.009, 0.5, 0.07, 3.8], "200 to 220": [3.1, 0.003, 0.1, 0.04, 1.1], "220 to 240": [2.0, 0.001, 0.0, 0.03, 0.7], "240 to 260": [0.8, 0.001, 0.0, 0.03, 0.4], "260 to 280": [0.1, 0.0, 0.0, 0.02, 0.0]}}, "notes_on_the_results": {"remarks": ["1 of the 6 melts showed Bragg peaks at first, and ended amorphous only when cooled again, faster."]}, "run_times": ["r²SCAN+rVV10 relaxation, perturbation theory and Allen–Feldman sums in our DFT code, 4 runs (98 to 102 atoms): 949 to 3,094 s each on 16 vCPUs (AMD EPYC).", "r²SCAN+rVV10 relaxation, perturbation theory with a field and Allen–Feldman sums in our DFT code, 2 runs (98 to 102 atoms): 2,891 to 3,543 s each on 16 vCPUs (AMD EPYC)."]}